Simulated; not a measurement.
{"formula": "Mg6RhSb2", "space_group": "P-62m", "property": "electric field gradients and quadrupole couplings", "method": {"name": "r²SCAN", "program": "dft", "known_error": "In our tests on 74 crystals, 83 quadrupole couplings of various elements lay typically 10% from the measured ones, and within 25% four times in five, though small ones can be far off."}, "notes": ["The gradients are for atoms at rest. Vzz is the tensor's principal value of largest size. A coupling is the size of eQVzz/h, for the isotope's tabulated quadrupole moment Q (Stone, IAEA, INDC(NDS)-0833, 2021). A site's number counts its element's sites in the structure's order.", "Spin–orbit coupling is left out, which can move the gradients at and beside Sb. In our tests it moved some heavy elements' by next to nothing, and Bi's in Bi₂Se₃ by over half."], "caution": "Some of these results are doubtful; see the notes after them.", "values": {"sites": {"Mg1": {"Vzz_1e21_V_per_m2": -0.76, "asymmetry": 0.16, "isotope": "25Mg", "quadrupole_coupling_size_MHz": 3.66, "highest_NQR_line_MHz": 1.09}, "Mg2": {"Vzz_1e21_V_per_m2": 0.7, "asymmetry": 0.6, "isotope": "25Mg", "quadrupole_coupling_size_MHz": 3.36, "highest_NQR_line_MHz": 0.952}, "Rh": {"Vzz_1e21_V_per_m2": 1.93, "asymmetry": 0.0}, "Sb": {"Vzz_1e21_V_per_m2": -4.01, "asymmetry": 0.0, "Vzz_axis": "along c", "isotope": "121Sb", "quadrupole_coupling_size_MHz": 52.7, "highest_NQR_line_MHz": 15.8}}}, "structure": {"cell": {"a": 7.345, "c": 4.178}, "sites": [["Mg", "3f", 0.3729, 0, 0], ["Mg", "3g", 0.7657, 0, 0.5], ["Rh", "1a", 0, 0, 0], ["Sb", "2d", "1/3", "2/3", 0.5]], "relaxed_in": "r²SCAN", "starting_structure": "a calculated one from the Alexandria database"}, "ground_state": {"method": "r²SCAN", "program": "dft", "energy_above_hull_meV_per_atom": 56, "magnetic_order": "none"}, "notes_on_the_results": {"notes": ["At Sb, a coarser mesh of k-points changes the gradient by 11%.", "By Löwdin's projections, Sb's p orbital along the axis of Vzz holds 1.64 electrons, and the two across it 1.60 each on average. These counts move charge from anions to cations, so they compare only between sites with like neighbours, and to about 0.03 electron. In our tests an imbalance of under 0.2 electron followed the gradient poorly.", "At Mg1, Mg2 and Rh, a coarser mesh of k-points may change the gradient by up to a quarter, or by 0.04 × 10²¹ V/m² where it is small."]}, "run_times": {"this_property": ["r²SCAN single point with electric field gradients (9 atoms, 2,420 k-points): 13 s on 16 vCPUs (AMD EPYC).", "r²SCAN single point with electric field gradients (9 atoms, 1,215 k-points): 24 s on 4 vCPUs (AMD EPYC).", "r²SCAN single point (9 atoms, 588 k-points): 23 s on 4 vCPUs (AMD EPYC).", "Together these used 6.6 vCPU-minutes."]}}